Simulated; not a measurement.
{"material": "amorphous As₃₂Si₂₅Te₄₃", "family": "selector and phase-change alloys", "design": {"base": "Te", "second": "Si", "second_percent": 25, "third": "As", "third_percent": 32, "fourth": null, "fourth_percent": 0}, "nominal_atomic_percent": {"As": 32.0, "Si": 25.0, "Te": 43.0}, "method": "One cell of this glass, which learned potentials quenched from the melt and DFT then relaxed. One cell's values scatter about the glass's. The melts were cooled under a load, which was chosen to bring six trial glasses near their measured densities. So fast a quench leaves more disorder than a real glass has, and the composition may really crystallise or unmix. VASP then calculated the cells in r²SCAN+rVV10 at one k-point, without spin. A learned potential proposes how the ions follow a strain or a field, and directions in which it slides are pinned. That can leave one cell's modulus a fifth too high. The moduli are Voigt's averages, an upper bound. Neighbours are counted within 0.4 Å of the sum of their covalent radii but not across four-membered rings, and their means are over the atoms. The mean bond length averages each kind of bond's median. The formation energy is from the elements' crystals and molecules, with no correction. The electrons' responses are plain r²SCAN's. The spectrum is of independent electrons on a finer mesh, with the empty bands raised by HSE06's shift. Tauc's line is fitted where α is 100,000 to 400,000 per cm. The index is at 1550 nm, from that spectrum alone. The index leaves out the defects' absorption, below the Tauc gap or under 0.25 eV in r²SCAN. A nearly gapless cell's index can be a fifth from the others'.", "check_against_measurements": {"summary": "Against measurements on chalcogenide films and glasses, this method's mean error, and its root-mean-square error in a change, were: density 3% low and 4% (32 cases, and 1 with no value); Young's modulus 14% low and 20% (32 cases); index 7% high and 11% (18 cases); dielectric constant κ 4% high and 24% (8 cases, and 2 with no value); Tauc gap 22% low and 29% (27 cases). Over amorphous materials of all sorts, they were 1% high and 2% for 50 bond lengths, and 1% high and 13% for 53 coordination numbers. Between like materials the Tauc gap did no better than predicting no change. There were too few cases to judge dielectric constant κ. No formation energy or thermal conductivity was compared.", "properties": {"density": {"bar": "met", "least_change_taken_as_resolved": "10%"}, "Young's modulus": {"bar": "missed, with an error in a change of 20%, against a bar of 13% and 44% for predicting no change", "least_change_taken_as_resolved": "22%"}, "refractive index": {"bar": "missed, with an error in a change of 11%, against a bar of 3.5% and 22% for predicting no change", "least_change_taken_as_resolved": "13%"}, "mean bond length": {"bar": "missed, with an error in a change of 2.7% among films, against a bar of 2% and 22% for predicting no change", "least_change_taken_as_resolved": "4%"}, "mean coordination number": {"bar": "missed, with an error in a change of 13% (15% among films), against a bar of 10% and 69% for predicting no change", "least_change_taken_as_resolved": "17%"}}, "failed": {"Tauc gap, between like materials": "an error in a change of 29%, against a bar of 9% and 24% for predicting no change"}}, "atoms_in_the_cell": {"As": 32, "Si": 25, "Te": 43}, "density_g_per_cm3": 4.513, "youngs_modulus_gpa": 21.515, "mean_coordination": 2.84, "mean_bond_length_angstrom": 2.516, "formation_energy_ev_per_atom": 0.044, "bulk_modulus_gpa": 16.263, "shear_modulus_gpa": 8.407, "failures": [], "structure_from_the_learned_potential": {"cubic_cell_side_angstrom": 14.674, "positions_angstrom": {"As": [[1.986, 3.029, 14.579], [13.65, 2.803, 12.883], [12.877, 0.503, 12.248], [4.764, 1.102, 1.438], [6.152, 4.755, 2.243], [5.618, 4.731, 14.462], [3.493, 6.189, 2.147], [11.226, 3.137, 7.695], [14.607, 10.583, 10.502], [11.306, 0.716, 8.172], [4.993, 8.224, 10.516], [0.868, 11.302, 8.358], [3.862, 6.534, 14.427], [8.677, 9.337, 10.663], [5.234, 12.634, 13.975], [3.468, 11.249, 10.7], [3.872, 2.721, 5.272], [8.966, 0.047, 7.816], [11.463, 0.501, 14.298], [1.676, 2.551, 10.753], [6.213, 6.222, 11.221], [7.076, 12.421, 12.274], [5.433, 8.951, 12.852], [13.648, 0.48, 2.848], [5.658, 8.631, 3.733], [14.08, 13.329, 8.287], [8.718, 5.919, 8.552], [4.417, 3.026, 2.964], [1.879, 7.676, 3.291], [0.48, 3.924, 3.208], [1.934, 12.263, 1.146], [10.22, 3.277, 11.402]], "Si": [[3.077, 7.543, 5.413], [2.085, 5.189, 13.617], [0.581, 5.975, 4.397], [7.119, 1.213, 1.069], [12.465, 9.642, 10.121], [5.735, 10.172, 5.575], [3.425, 14.417, 8.617], [1.677, 2.36, 4.55], [7.245, 11.968, 2.72], [9.443, 3.685, 9.161], [2.467, 4.07, 1.987], [13.223, 13.998, 0.778], [13.967, 13.292, 4.276], [13.891, 7.472, 12.214], [4.321, 2.673, 14.357], [12.297, 6.163, 11.128], [8.457, 6.962, 10.731], [0.373, 14.075, 6.255], [12.514, 3.854, 11.128], [3.968, 10.854, 12.98], [12.645, 11.837, 7.177], [7.94, 8.31, 3.172], [7.514, 10.098, 12.584], [5.758, 11.79, 10.346], [6.632, 9.716, 9.529]], "Te": [[12.897, 6.607, 5.016], [8.247, 3.136, 2.251], [14.139, 9.9, 6.598], [10.926, 11.286, 8.951], [1.962, 10.073, 14.311], [9.059, 6.622, 4.691], [5.807, 13.559, 8.552], [5.033, 1.431, 12.287], [6.175, 5.184, 8.825], [1.489, 6.128, 6.771], [5.359, 6.496, 5.281], [9.061, 9.961, 14.543], [10.096, 6.129, 12.49], [14.589, 6.334, 14.362], [1.593, 0.507, 2.772], [8.53, 13.85, 1.64], [1.101, 8.216, 10.699], [10.691, 12.325, 13.363], [0.619, 13.801, 14.054], [10.012, 3.124, 5.397], [14.526, 1.852, 6.193], [7.598, 1.727, 13.289], [12.08, 7.383, 8.937], [2.489, 5.039, 11.132], [12.192, 11.718, 0.986], [5.488, 10.857, 1.26], [0.296, 11.274, 3.026], [3.283, 2.282, 8.649], [7.598, 9.649, 7.2], [2.318, 13.625, 10.736], [7.559, 2.034, 8.922], [9.158, 10.465, 3.521], [3.405, 9.812, 6.5], [8.044, 7.357, 0.869], [12.159, 3.077, 0.31], [6.025, 12.612, 4.823], [11.61, 12.832, 5.119], [8.632, 0.7, 5.345], [11.094, 6.411, 2.841], [2.829, 13.625, 6.294], [10.647, 0.646, 10.756], [14.066, 3.008, 9.344], [12.307, 9.386, 12.656]]}}, "structure_relaxed_by_dft": {"cubic_cell_side_angstrom": 14.673, "positions_angstrom": {"As": [[1.981, 3.02, 14.614], [13.711, 2.821, 12.855], [12.873, 0.528, 12.227], [4.766, 1.094, 1.501], [6.185, 4.809, 2.212], [5.609, 4.673, 14.429], [3.524, 6.255, 2.165], [11.297, 3.188, 7.676], [14.625, 10.635, 10.507], [11.324, 0.756, 8.11], [5.002, 8.236, 10.562], [0.943, 11.335, 8.339], [3.869, 6.504, 14.427], [8.67, 9.376, 10.674], [5.24, 12.665, 13.981], [3.437, 11.209, 10.732], [3.836, 2.762, 5.285], [8.946, 0.128, 7.759], [11.464, 0.514, 14.277], [1.63, 2.552, 10.782], [6.228, 6.257, 11.306], [7.087, 12.437, 12.285], [5.435, 8.973, 12.893], [13.595, 0.471, 2.822], [5.674, 8.611, 3.772], [14.099, 13.321, 8.301], [8.715, 5.984, 8.577], [4.443, 3.06, 2.991], [1.873, 7.703, 3.318], [0.481, 3.962, 3.159], [1.931, 12.255, 1.196], [10.233, 3.299, 11.358]], "Si": [[3.062, 7.503, 5.439], [2.073, 5.169, 13.623], [0.566, 5.972, 4.398], [7.117, 1.192, 1.075], [12.493, 9.666, 10.128], [5.754, 10.134, 5.626], [3.379, 14.385, 8.584], [1.647, 2.376, 4.507], [7.237, 11.985, 2.766], [9.468, 3.749, 9.11], [2.498, 4.119, 1.994], [13.2, 13.968, 0.757], [13.927, 13.277, 4.256], [13.908, 7.472, 12.212], [4.308, 2.629, 14.365], [12.32, 6.164, 11.137], [8.464, 6.998, 10.769], [0.329, 14.062, 6.231], [12.545, 3.858, 11.092], [3.971, 10.862, 13.025], [12.632, 11.836, 7.207], [7.956, 8.314, 3.188], [7.514, 10.113, 12.622], [5.729, 11.78, 10.381], [6.618, 9.713, 9.548]], "Te": [[12.868, 6.561, 5.032], [8.265, 3.144, 2.196], [14.175, 9.94, 6.586], [10.897, 11.284, 8.976], [2.017, 10.027, 14.409], [9.06, 6.565, 4.635], [5.783, 13.583, 8.62], [5.029, 1.373, 12.286], [6.178, 5.177, 8.919], [1.438, 6.105, 6.785], [5.321, 6.406, 5.203], [9.096, 9.895, 14.547], [10.108, 6.11, 12.52], [14.548, 6.287, 14.36], [1.55, 0.517, 2.721], [8.529, 13.81, 1.598], [1.086, 8.237, 10.654], [10.701, 12.305, 13.302], [0.607, 13.701, 14.032], [10.288, 3.091, 5.288], [14.443, 1.839, 6.081], [7.561, 1.837, 13.309], [12.044, 7.385, 8.954], [2.493, 5.026, 11.13], [12.167, 11.684, 0.964], [5.503, 10.87, 1.272], [0.248, 11.247, 3.035], [3.138, 2.24, 8.589], [7.625, 9.632, 7.247], [2.264, 13.577, 10.698], [7.524, 2.178, 8.771], [9.142, 10.482, 3.582], [3.466, 9.703, 6.651], [7.973, 7.395, 0.851], [12.225, 3.098, 0.279], [6.005, 12.6, 4.872], [11.585, 12.855, 5.166], [8.631, 0.803, 5.295], [11.131, 6.146, 2.845], [2.789, 13.593, 6.25], [10.652, 0.677, 10.686], [14.109, 2.977, 9.304], [12.365, 9.425, 12.68]]}}, "run_times": ["melt and quench on a learned NEP in LAMMPS, and an anneal on PET-MAD-S 1.6, 6 runs (100 atoms): 739 to 815 s each on 4 vCPUs (Intel Xeon).", "r²SCAN+rVV10 relaxation in VASP, 6 runs (100 atoms): 277 to 886 s each on 16 vCPUs (AMD EPYC, Intel Xeon).", "r²SCAN response to a field in VASP, 3 runs (100 atoms): 1,249 to 1,988 s each on 16 vCPUs (AMD EPYC, Intel Xeon).", "r²SCAN+rVV10 force constants in VASP, 3 runs (100 atoms): 402 to 629 s each on 16 vCPUs (AMD EPYC, Intel Xeon).", "r²SCAN+rVV10 elastic constants in VASP, 6 runs (100 atoms): 653 to 1,799 s each on 16 vCPUs (AMD EPYC, Intel Xeon).", "HSE06 levels in VASP, 4 runs (100 atoms): 135 to 194 s each on 16 vCPUs (AMD EPYC, Intel Xeon).", "r²SCAN optical spectrum in VASP, 4 runs (100 atoms): 382 to 686 s each on 16 vCPUs (AMD EPYC, Intel Xeon).", "r²SCAN response to a field in VASP, with no result: 66 s on 16 vCPUs (AMD EPYC)."]}